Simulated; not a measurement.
{"series": "Core levels after adsorption of HCOOH on metals with adsorbed O", "what_changes": "the metal, with its usual cover of O", "about": "These values are gathered from the members' own records, and the series may have further members that aren't given here. A pair of members is compared in the methods that have both. The methods disagree on it if two put it in opposite orders, each by more than any stated margin, and it's otherwise too close to tell if one is within that margin. Signs are counted likewise. A percentage is null where the mean size is within the margin. Agreement between methods doesn't show that they're right.", "quantities": [{"quantity": "O 1s binding energy from the Fermi level, in eV", "methods_and_checks": ["Plane-wave PAW DFT in VASP 6.6.1, as the difference of total energies with and without a core hole, corrected on a surface for the hole's periodic images. Each functional takes the same structure, which r²SCAN+rVV10 in our DFT code relaxed, mostly from a learned potential's proposal. Each element's binding energies are tied to one measured line, so the functionals' agreement on their size shows little, and it's their changes between members that test them. The runs have a frozen core, and on our test molecules r²SCAN's 2p shifts of Al, Si, P and S were on average 6 to 7% larger than all-electron PySCF's, by up to 0.6 eV, and some metals' were off by as large a share or more. A small shift whose initial- and final-state parts nearly cancel can be off by a larger one. A member with unlike atoms of an element gives the sort that its note names. Unless the quantity names an element, that atom can be of another element from one member to the next, as the one that binds comes first. Outside metals each face has its own zero, its vacuum level, so a change of binding energy between faces includes that of their potentials, and spectra wouldn't show it as it stands. Members can differ in their site and coverage, and their own records have the known errors."], "members": [{"member": "Mo(110), with half a layer of O in threefold hollows (2×1)", "note": "1s of O in HCOOH, bonded to C, and to 2 Mo of the surface", "r²SCAN": 532.91, "RPBE": 532.77, "PBEsol": 532.93}, {"member": "Ru(0001), with a quarter layer of O in hcp hollows (2×2)", "note": "1s of O in HCOOH, bonded to C, and to Ru of the surface", "r²SCAN": 532.23, "RPBE": 532.12, "PBEsol": 532.23}, {"member": "Ir(111), with a quarter layer of O in fcc hollows (2×2)", "note": "1s of O in HCOOH, bonded to C, and to Ir of the surface", "r²SCAN": 532.15, "RPBE": 532.09, "PBEsol": 532.2}], "agreement": {"margin": 0.1, "all methods": {"on_each_member's_sign": {"agree": 3, "disagree": 0}, "on_each_pair's_order": {"agree": 2, "disagree": 0, "too_close_to_tell": 1}}, "RPBE against r²SCAN": {"on_each_member's_sign": {"agree": 3, "disagree": 0}, "on_each_pair's_order": {"agree": 2, "disagree": 0, "too_close_to_tell": 1}, "mean_difference": -0.103, "mean_absolute_difference_as_percent_of_the_mean_size": 0.0, "mean_absolute_difference_in_changes_between_members_as_percent_of_their_mean_size": 10.5}, "PBEsol against r²SCAN": {"on_each_member's_sign": {"agree": 3, "disagree": 0}, "on_each_pair's_order": {"agree": 2, "disagree": 0, "too_close_to_tell": 1}, "mean_difference": 0.0233, "mean_absolute_difference_as_percent_of_the_mean_size": 0.0, "mean_absolute_difference_in_changes_between_members_as_percent_of_their_mean_size": 6.6}}}, {"quantity": "shift from free HCOOH's O bonded to C, in eV", "methods_and_checks": ["Plane-wave PAW DFT in VASP 6.6.1, as the difference of total energies with and without a core hole, corrected on a surface for the hole's periodic images. Each functional takes the same structure, which r²SCAN+rVV10 in our DFT code relaxed, mostly from a learned potential's proposal. Each element's binding energies are tied to one measured line, so the functionals' agreement on their size shows little, and it's their changes between members that test them. The runs have a frozen core, and on our test molecules r²SCAN's 2p shifts of Al, Si, P and S were on average 6 to 7% larger than all-electron PySCF's, by up to 0.6 eV, and some metals' were off by as large a share or more. A small shift whose initial- and final-state parts nearly cancel can be off by a larger one. A member with unlike atoms of an element gives the sort that its note names. Unless the quantity names an element, that atom can be of another element from one member to the next, as the one that binds comes first. Outside metals each face has its own zero, its vacuum level, so a change of binding energy between faces includes that of their potentials, and spectra wouldn't show it as it stands. Members can differ in their site and coverage, and their own records have the known errors."], "members": [{"member": "Mo(110), with half a layer of O in threefold hollows (2×1)", "note": "1s of O in HCOOH, bonded to C, and to 2 Mo of the surface; counted from free HCOOH's O bonded to C", "r²SCAN": -0.88, "RPBE": -1.13, "PBEsol": -0.88}, {"member": "Ru(0001), with a quarter layer of O in hcp hollows (2×2)", "note": "1s of O in HCOOH, bonded to C, and to Ru of the surface; counted from free HCOOH's O bonded to C", "r²SCAN": -1.44, "RPBE": -1.65, "PBEsol": -1.43}, {"member": "Ir(111), with a quarter layer of O in fcc hollows (2×2)", "note": "1s of O in HCOOH, bonded to C, and to Ir of the surface; counted from free HCOOH's O bonded to C", "r²SCAN": -1.01, "RPBE": -1.24, "PBEsol": -1.03}], "agreement": {"margin": 0.1, "all methods": {"on_each_member's_sign": {"agree": 3, "disagree": 0}, "on_each_pair's_order": {"agree": 3, "disagree": 0}}, "RPBE against r²SCAN": {"on_each_member's_sign": {"agree": 3, "disagree": 0}, "on_each_pair's_order": {"agree": 3, "disagree": 0}, "mean_difference": -0.23, "mean_absolute_difference_as_percent_of_the_mean_size": 20.7, "mean_absolute_difference_in_changes_between_members_as_percent_of_their_mean_size": 7.1}, "PBEsol against r²SCAN": {"on_each_member's_sign": {"agree": 3, "disagree": 0}, "on_each_pair's_order": {"agree": 3, "disagree": 0}, "mean_difference": -0.00333, "mean_absolute_difference_as_percent_of_the_mean_size": 0.9, "mean_absolute_difference_in_changes_between_members_as_percent_of_their_mean_size": 5.4}}}, {"quantity": "C 1s binding energy from the Fermi level, in eV", "methods_and_checks": ["Plane-wave PAW DFT in VASP 6.6.1, as the difference of total energies with and without a core hole, corrected on a surface for the hole's periodic images. Each functional takes the same structure, which r²SCAN+rVV10 in our DFT code relaxed, mostly from a learned potential's proposal. Each element's binding energies are tied to one measured line, so the functionals' agreement on their size shows little, and it's their changes between members that test them. The runs have a frozen core, and on our test molecules r²SCAN's 2p shifts of Al, Si, P and S were on average 6 to 7% larger than all-electron PySCF's, by up to 0.6 eV, and some metals' were off by as large a share or more. A small shift whose initial- and final-state parts nearly cancel can be off by a larger one. A member with unlike atoms of an element gives the sort that its note names. Unless the quantity names an element, that atom can be of another element from one member to the next, as the one that binds comes first. Outside metals each face has its own zero, its vacuum level, so a change of binding energy between faces includes that of their potentials, and spectra wouldn't show it as it stands. Members can differ in their site and coverage, and their own records have the known errors."], "members": [{"member": "Mo(110), with half a layer of O in threefold hollows (2×1)", "note": "1s of C in HCOOH, bonded to H and 2 O", "r²SCAN": 287.45, "RPBE": 287.24, "PBEsol": 287.34}, {"member": "Ru(0001), with a quarter layer of O in hcp hollows (2×2)", "note": "1s of C in HCOOH, bonded to H and 2 O", "r²SCAN": 287.5, "RPBE": 287.28, "PBEsol": 287.34}, {"member": "Ir(111), with a quarter layer of O in fcc hollows (2×2)", "note": "1s of C in HCOOH, bonded to H and 2 O", "r²SCAN": 287.56, "RPBE": 287.35, "PBEsol": 287.42}], "agreement": {"margin": 0.1, "all methods": {"on_each_member's_sign": {"agree": 3, "disagree": 0}, "on_each_pair's_order": {"agree": 0, "disagree": 0, "too_close_to_tell": 3}}, "RPBE against r²SCAN": {"on_each_member's_sign": {"agree": 3, "disagree": 0}, "on_each_pair's_order": {"agree": 1, "disagree": 0, "too_close_to_tell": 2}, "mean_difference": -0.213, "mean_absolute_difference_as_percent_of_the_mean_size": 0.1, "mean_absolute_difference_in_changes_between_members_as_percent_of_their_mean_size": null}, "PBEsol against r²SCAN": {"on_each_member's_sign": {"agree": 3, "disagree": 0}, "on_each_pair's_order": {"agree": 0, "disagree": 0, "too_close_to_tell": 3}, "mean_difference": -0.137, "mean_absolute_difference_as_percent_of_the_mean_size": 0.0, "mean_absolute_difference_in_changes_between_members_as_percent_of_their_mean_size": null}}}, {"quantity": "shift from free HCOOH's C bonded to H and 2 O, in eV", "methods_and_checks": ["Plane-wave PAW DFT in VASP 6.6.1, as the difference of total energies with and without a core hole, corrected on a surface for the hole's periodic images. Each functional takes the same structure, which r²SCAN+rVV10 in our DFT code relaxed, mostly from a learned potential's proposal. Each element's binding energies are tied to one measured line, so the functionals' agreement on their size shows little, and it's their changes between members that test them. The runs have a frozen core, and on our test molecules r²SCAN's 2p shifts of Al, Si, P and S were on average 6 to 7% larger than all-electron PySCF's, by up to 0.6 eV, and some metals' were off by as large a share or more. A small shift whose initial- and final-state parts nearly cancel can be off by a larger one. A member with unlike atoms of an element gives the sort that its note names. Unless the quantity names an element, that atom can be of another element from one member to the next, as the one that binds comes first. Outside metals each face has its own zero, its vacuum level, so a change of binding energy between faces includes that of their potentials, and spectra wouldn't show it as it stands. Members can differ in their site and coverage, and their own records have the known errors."], "members": [{"member": "Mo(110), with half a layer of O in threefold hollows (2×1)", "note": "1s of C in HCOOH, bonded to H and 2 O; counted from free HCOOH's C bonded to H and 2 O", "r²SCAN": -3.18, "RPBE": -3.3, "PBEsol": -3.1}, {"member": "Ru(0001), with a quarter layer of O in hcp hollows (2×2)", "note": "1s of C in HCOOH, bonded to H and 2 O; counted from free HCOOH's C bonded to H and 2 O", "r²SCAN": -3.02, "RPBE": -3.14, "PBEsol": -2.94}, {"member": "Ir(111), with a quarter layer of O in fcc hollows (2×2)", "note": "1s of C in HCOOH, bonded to H and 2 O; counted from free HCOOH's C bonded to H and 2 O", "r²SCAN": -2.45, "RPBE": -2.62, "PBEsol": -2.43}], "agreement": {"margin": 0.1, "all methods": {"on_each_member's_sign": {"agree": 3, "disagree": 0}, "on_each_pair's_order": {"agree": 3, "disagree": 0}}, "RPBE against r²SCAN": {"on_each_member's_sign": {"agree": 3, "disagree": 0}, "on_each_pair's_order": {"agree": 3, "disagree": 0}, "mean_difference": -0.137, "mean_absolute_difference_as_percent_of_the_mean_size": 4.7, "mean_absolute_difference_in_changes_between_members_as_percent_of_their_mean_size": 6.8}, "PBEsol against r²SCAN": {"on_each_member's_sign": {"agree": 3, "disagree": 0}, "on_each_pair's_order": {"agree": 3, "disagree": 0}, "mean_difference": 0.06, "mean_absolute_difference_as_percent_of_the_mean_size": 2.1, "mean_absolute_difference_in_changes_between_members_as_percent_of_their_mean_size": 8.2}}}, {"quantity": "shift from free HCOOH's O bonded to H and C, in eV", "methods_and_checks": ["Plane-wave PAW DFT in VASP 6.6.1, as the difference of total energies with and without a core hole, corrected on a surface for the hole's periodic images. Each functional takes the same structure, which r²SCAN+rVV10 in our DFT code relaxed, mostly from a learned potential's proposal. Each element's binding energies are tied to one measured line, so the functionals' agreement on their size shows little, and it's their changes between members that test them. The runs have a frozen core, and on our test molecules r²SCAN's 2p shifts of Al, Si, P and S were on average 6 to 7% larger than all-electron PySCF's, by up to 0.6 eV, and some metals' were off by as large a share or more. A small shift whose initial- and final-state parts nearly cancel can be off by a larger one. A member with unlike atoms of an element gives the sort that its note names. Unless the quantity names an element, that atom can be of another element from one member to the next, as the one that binds comes first. Outside metals each face has its own zero, its vacuum level, so a change of binding energy between faces includes that of their potentials, and spectra wouldn't show it as it stands. Members can differ in their site and coverage, and their own records have the known errors."], "members": [{"member": "Mo(110), with half a layer of O in threefold hollows (2×1)", "note": "1s of O in HCOOH, bonded to H and C; counted from free HCOOH's O bonded to H and C", "r²SCAN": -2.37, "RPBE": -2.55, "PBEsol": -2.39}, {"member": "Ru(0001), with a quarter layer of O in hcp hollows (2×2)", "note": "1s of O in HCOOH, bonded to H and C; counted from free HCOOH's O bonded to H and C", "r²SCAN": -2.26, "RPBE": -2.42, "PBEsol": -2.28}, {"member": "Ir(111), with a quarter layer of O in fcc hollows (2×2)", "note": "1s of O in HCOOH, bonded to H and C; counted from free HCOOH's O bonded to H and C", "r²SCAN": -1.85, "RPBE": -2.02, "PBEsol": -1.88}], "agreement": {"margin": 0.1, "all methods": {"on_each_member's_sign": {"agree": 3, "disagree": 0}, "on_each_pair's_order": {"agree": 3, "disagree": 0}}, "RPBE against r²SCAN": {"on_each_member's_sign": {"agree": 3, "disagree": 0}, "on_each_pair's_order": {"agree": 3, "disagree": 0}, "mean_difference": -0.17, "mean_absolute_difference_as_percent_of_the_mean_size": 7.9, "mean_absolute_difference_in_changes_between_members_as_percent_of_their_mean_size": 3.8}, "PBEsol against r²SCAN": {"on_each_member's_sign": {"agree": 3, "disagree": 0}, "on_each_pair's_order": {"agree": 3, "disagree": 0}, "mean_difference": -0.0233, "mean_absolute_difference_as_percent_of_the_mean_size": 1.1, "mean_absolute_difference_in_changes_between_members_as_percent_of_their_mean_size": 1.9}}}, {"quantity": "shift from the substrate's own line, of a surface atom that the species has changed, in eV", "methods_and_checks": ["Plane-wave PAW DFT in VASP 6.6.1, as the difference of total energies with and without a core hole, corrected on a surface for the hole's periodic images. Each functional takes the same structure, which r²SCAN+rVV10 in our DFT code relaxed, mostly from a learned potential's proposal. Each element's binding energies are tied to one measured line, so the functionals' agreement on their size shows little, and it's their changes between members that test them. The runs have a frozen core, and on our test molecules r²SCAN's 2p shifts of Al, Si, P and S were on average 6 to 7% larger than all-electron PySCF's, by up to 0.6 eV, and some metals' were off by as large a share or more. A small shift whose initial- and final-state parts nearly cancel can be off by a larger one. A member with unlike atoms of an element gives the sort that its note names. Unless the quantity names an element, that atom can be of another element from one member to the next, as the one that binds comes first. Outside metals each face has its own zero, its vacuum level, so a change of binding energy between faces includes that of their potentials, and spectra wouldn't show it as it stands. Members can differ in their site and coverage, and their own records have the known errors."], "members": [{"member": "Mo(110), with half a layer of O in threefold hollows (2×1)", "note": "3d5/2 of surface Mo bonded to O and 10 Mo, and to O of the species", "r²SCAN": 0.28, "RPBE": 0.23, "PBEsol": 0.24}, {"member": "Ru(0001), with a quarter layer of O in hcp hollows (2×2)", "note": "3d5/2 of surface Ru bonded to 9 Ru, and to O of the species", "r²SCAN": -0.26, "RPBE": -0.25, "PBEsol": -0.21}, {"member": "Ir(111), with a quarter layer of O in fcc hollows (2×2)", "note": "4f7/2 of surface Ir bonded to 9 Ir, and to O of the species", "r²SCAN": -0.3, "RPBE": -0.31, "PBEsol": -0.28}], "agreement": {"margin": 0.1, "all methods": {"on_each_member's_sign": {"agree": 3, "disagree": 0}, "on_each_pair's_order": {"agree": 2, "disagree": 0, "too_close_to_tell": 1}}, "RPBE against r²SCAN": {"on_each_member's_sign": {"agree": 3, "disagree": 0}, "on_each_pair's_order": {"agree": 2, "disagree": 0, "too_close_to_tell": 1}, "mean_difference": -0.0167, "mean_absolute_difference_as_percent_of_the_mean_size": 8.3, "mean_absolute_difference_in_changes_between_members_as_percent_of_their_mean_size": 10.3}, "PBEsol against r²SCAN": {"on_each_member's_sign": {"agree": 3, "disagree": 0}, "on_each_pair's_order": {"agree": 2, "disagree": 0, "too_close_to_tell": 1}, "mean_difference": 0.01, "mean_absolute_difference_as_percent_of_the_mean_size": 13.1, "mean_absolute_difference_in_changes_between_members_as_percent_of_their_mean_size": 15.5}}}]}